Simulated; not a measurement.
{"formula": "LaCrS3", "space_group": "Pnma", "property": "magnetic ground state among collinear orders", "method": {"name": "r²SCAN", "program": "dft", "known_error": "On insulators without a U in our tests, it told rightly whether a magnet has a net moment or is an antiferromagnet in 124 of 135, missed measured ordered moments by 0.4 μB on average, and gave an order to 9 of 22 that really have none."}, "notes": ["The moments are spins alone, and a site's is that within a sphere whose radius is about 0.4 of its atom's shortest bond.", "A label such as S2 counts that element's sites, in the structure's order."], "caution": "Some of these results are doubtful; see the notes after them.", "values": {"magnetic_order": "antiferromagnetic", "kind_of_order_is_decided_in_this_method": true, "net_moment_μB_per_formula_unit": 0.0, "site_moments_μB": {"Cr": [2.73, -2.73], "S2": [0.04, -0.04], "S3": [0.04, -0.04]}, "list_of_orders": [{"order": "spins opposed in none of the Cr–Cr pairs at 3.46 Å, none at 5.88 Å and all at 6.54 Å", "energy_meV_per_magnetic_atom": -0.2}, {"order": "parallel spins", "energy_meV_per_magnetic_atom": 0}, {"order": "spins opposed in none of the Cr–Cr pairs at 3.46 Å, all at 5.88 Å and half at 6.54 Å", "energy_meV_per_magnetic_atom": 0.2}, {"order": "the ground state's order (spins opposed in all of the Cr–Cr pairs at 3.46 Å, all at 5.88 Å and all at 6.54 Å)", "energy_meV_per_magnetic_atom": 2.7}]}, "structure": {"cell": {"a": 7.838, "b": 3.817, "c": 13.259}, "sites": [["La", "4c", 0.0881, 0.25, 0.1705], ["Cr", "4c", 0.3454, 0.25, 0.9475], ["S", "4c", 0.198, 0.25, 0.7896], ["S", "4c", 0.3337, 0.25, 0.5043], ["S", "4c", 0.4833, 0.25, 0.1076]], "relaxed_in": "r²SCAN", "starting_structure": "a calculated one from the Materials Project"}, "ground_state": {"method": "r²SCAN", "program": "dft", "energy_above_hull_meV_per_atom": 0}, "notes_on_the_results": {"notes": ["By their coarse meshes of k-points, the list's energies can be several meV off.", "Spins are opposed in all of the Cr–Cr pairs at 3.38 Å and in none at 3.82 Å. The spins form alternating (011) layers, 1.4 to 2.2 Å apart.", "This is the lowest state found from 12 collinear starts. The list's distances and energies, per Cr, are from rougher runs with fewer k-points, on the structure relaxed from parallel spins. With the two compared states relaxed and with the full k-points, this state lies 6.2 meV per Cr below parallel spins. The order that is lowest in the list has no final run to set against this one, so the pattern of the opposed spins is in doubt. The list leaves out further states, from +2.7 up.", "Without a U, the gap in r²SCAN of a compound with moments on an open d shell can be several times too narrow."]}}